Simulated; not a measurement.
{"formula": "CaAgSb", "space_group": "Pnma", "property": "Seebeck coefficient against doping and temperature", "of": {"carriers": "electrons"}, "method": {"name": "Boltzmann equation at a constant relaxation time, on r²SCAN's bands with spin–orbit coupling", "program": "The DFT code and BoltzTraP2 26.3.1", "known_error": "In our tests on six undoped semimetals at 300 K, it had the wrong sign in four, and missed the measured coefficients by 9 to 177 μV/K. In later tests with the DFT code on ScAs and WSi₂, whose bands overlap by over 1 eV, it had the right signs, and missed their small coefficients by up to 7 μV/K. In our tests on 18 doped crystals with gaps under 1 eV in r²SCAN, it missed 76 measured coefficients by 24 μV/K in the median, and nine in ten by under 100. Our checks add no k-points between the lines that a note describes, so a value can occasionally be off by several times what they show, above all where many bands cross near an edge, as in a supercell."}, "notes": ["The undoped values hang on the gap, and the coefficient above all on the assumption that electrons and holes have the same relaxation time.", "Each mass is that of one parabolic band with as many electrons and the same conductivity or Seebeck coefficient. Those are of the electrons alone, and count the undoped crystal's own among them.", "The values without an axis are for grains of all orientations side by side.", "While one sign of carrier conducts, the coefficient depends on how the relaxation time changes with energy, and not on its length. The second set of values has scattering in proportion to the density of states, which in doped crystals missed measurements by more, nearly always falling short, and sometimes had the wrong sign.", "Doping only moves the Fermi level in the static crystal's bands, which is crude at 10²¹ per cm³. Phonon drag and polarons are left out, and whether the crystal can be so doped or so heated isn't calculated.", "The remaining notes are on the crystal's structure and ground state.", "A real form can lie above another if it is made at high pressure or temperature. DFT can also misrank two forms, as r²SCAN puts rutile above anatase, and hcp Co above bcc."], "caution": "Some of these results are doubtful; see the notes after them.", "values": {"net_doping_per_cm3": [1e+18, 1e+19, 1e+20, 1e+21], "seebeck_coefficient_microvolt_per_K": {"300 K": [null, -284, -128, -39], "600 K": [21, -103, -197, -76], "900 K": [4, -39, -210, -108]}, "seebeck_coefficient_with_scattering_by_density_of_states_microvolt_per_K": {"300 K": [225, null, -92, -8], "600 K": [134, 138, -86, -25], "900 K": [101, 105, 21, -40]}, "seebeck_coefficient_by_axis_microvolt_per_K": {"a": {"300 K": [null, null, null, -41], "600 K": [null, null, null, -77], "900 K": [null, null, null, -108]}, "b": {"300 K": [null, null, null, null], "600 K": [null, null, null, -81], "900 K": [null, null, null, -116]}, "c": {"300 K": [null, null, -128, -38], "600 K": [null, -212, -200, -74], "900 K": [-98, -144, -232, -104]}}, "conductivity_over_relaxation_time_1e18_per_ohm_m_s": {"300 K": [0.18, 0.58, 5.6, 50], "600 K": [1.3, 1.3, 5.5, 50], "900 K": [3.2, 3.1, 5.9, 48]}, "conductivity_over_relaxation_time_by_axis_1e18_per_ohm_m_s": {"a": {"300 K": [null, null, null, 22], "600 K": [0.51, null, null, 22], "900 K": [1.3, 1.2, null, 21]}, "b": {"300 K": [0.26, null, null, null], "600 K": [2.1, 1.8, null, 49], "900 K": [4.9, 4.6, null, 48]}, "c": {"300 K": [null, null, 9.0, 79], "600 K": [1.3, 1.6, 8.8, 78], "900 K": [3.3, 3.5, 9.0, 74]}}, "undoped_seebeck_coefficient_microvolt_per_K": {"300 K": 88, "600 K": 34, "900 K": 9}, "undoped_seebeck_coefficient_with_scattering_by_density_of_states_microvolt_per_K": {"300 K": 214, "600 K": 132, "900 K": 101}, "undoped_seebeck_coefficient_by_axis_microvolt_per_K": {"a": {"300 K": null, "600 K": null, "900 K": null}, "b": {"300 K": null, "600 K": null, "900 K": null}, "c": {"300 K": null, "600 K": null, "900 K": -93}}, "undoped_conductivity_over_relaxation_time_1e18_per_ohm_m_s": {"300 K": 0.2, "600 K": 1.3, "900 K": 3.2}, "undoped_conductivity_over_relaxation_time_by_axis_1e18_per_ohm_m_s": {"a": {"300 K": null, "600 K": 0.52, "900 K": 1.3}, "b": {"300 K": 0.34, "600 K": 2.2, "900 K": 5.0}, "c": {"300 K": null, "600 K": 1.3, "900 K": 3.3}}, "undoped_carriers_of_each_sign_per_cm3": {"300 K": 9e+17, "600 K": 7.1e+18, "900 K": 2e+19}, "fermi_level_above_the_conduction_band_bottom_eV": {"300 K": [-0.07, -0.02, 0.07, 0.32], "600 K": [-0.12, -0.09, 0.03, 0.3], "900 K": [-0.15, -0.13, -0.01, 0.28]}, "conductivity_mass_in_electron_masses": {"300 K": [0.5, 0.5, 0.51, 0.56], "600 K": [0.51, 0.51, 0.52, 0.57], "900 K": [0.53, 0.53, 0.54, 0.59]}, "seebeck_mass_in_electron_masses": {"300 K": [null, 1.0, 1.1, 1.3], "600 K": [1.1, 1.1, 1.1, 1.3], "900 K": [1.1, 1.1, 1.1, 1.3]}, "highest_power_factor_over_relaxation_time_1e10_W_per_m_K2_s": {"300 K": null, "600 K": 29, "900 K": 56}, "doping_at_that_power_factor_per_cm3": {"300 K": null, "600 K": 1e+21, "900 K": 1e+21}, "seebeck_coefficient_at_that_power_factor_microvolt_per_K": {"300 K": null, "600 K": -76, "900 K": -108}, "with_a_coefficient_of_at_least_100_microvolt_per_K": {"highest_power_factor_over_relaxation_time_1e10_W_per_m_K2_s": {"600 K": 27}, "doping_at_that_power_factor_per_cm3": {"600 K": 5e+20}, "seebeck_coefficient_at_that_power_factor_microvolt_per_K": {"600 K": -100}}, "gap_of_these_bands_eV": 0.11}, "structure": {"cell": {"a": 7.713, "b": 4.586, "c": 8.47}, "sites": [["Ca", "4c", 0.0223, 0.25, 0.1932], ["Ag", "4c", 0.1382, 0.25, 0.5634], ["Sb", "4c", 0.2566, 0.25, 0.8847]], "relaxed_in": "r²SCAN", "starting_structure": "a measured one from the Crystallography Open Database"}, "ground_state": {"method": "r²SCAN", "program": "dft", "energy_above_hull_meV_per_atom": 7, "magnetic_order": "none"}, "notes_on_the_results": {"notes": ["The undoped crystal's own electrons and holes change the coefficient by 10 μV/K or more up to 10¹⁹ per cm³ at 300 K, up to 10¹⁹ at 600 K and up to 10²⁰ at 900 K, and the second set's often at heavier doping and lower temperature too. Those values, of which some even have their sign reversed, hang on the gap, and on giving electrons and holes the same relaxation time. r²SCAN usually makes a gap too narrow. HSE06 gives these bands a gap of 0.33 eV.", "The bands have a gap of 0.11 eV, against a gap of 0.18 eV without spin–orbit coupling. A narrow gap or an overlap can change much with the method, and these results with it.", "Within 0.3 eV of their bottom, the conduction bands have minima at the zone-boundary point k = (0, 0.5, 0.5) (one valley, shared by 2 bands) and at a point near k = (0.35, 0, 0) (2 valleys, 0.29 eV higher). Here k is in the reciprocal axes of the conventional cell. Valleys with a barrier of under 15 meV between them count as one. Where two bands cross, the interpolation can make the crossing look like a valley.", "The sums count the calculated bands' states within 1.2 eV of the band edges, with BoltzTraP2's limit on the Fermi function's argument (fd._FD_XMAX) set to 60. For the second set, our script finds the mean squared velocity at each energy in bins of 0.005 meV, on up to eight randomly shifted k-meshes.", "BoltzTraP2 interpolated the bands from 1,068 k-points that symmetry leaves distinct, and misses further points near the edges by about 2 meV. The crystal's lattice planes lie up to 8.5 Å apart, so each k-point near a band edge was put on a line of 12 across the zone, at right angles to those planes. As a check, the sums were repeated with lines of half as many, and with a Fourier series that is smoother from one line to the next, and on a coarser mesh of the interpolated bands, each time with other random shifts. That changes the given tables of Seebeck coefficients and conductivities by 5% or less, with a coefficient's size taken as at least 86 μV/K and at most 500. Any that it changes by over 5%, or doesn't give, is null, as is an axis's coefficient wherever its conductivity is. So is any mass or power factor that rests on one, or itself changes by over 10%, or whose best doping isn't settled.", "The highest power factor is sought among the dopings of 10¹⁷ to 10²¹ per cm³ that give the coefficient the carriers' own sign, and leave the Fermi level within 0.5 eV of the gap. At 600 and 900 K it is still rising at one of those limits. At 600 K its coefficient is under 100 μV/K in size, so the carriers' own conduction of heat would leave a poor thermoelectric.", "The remaining notes are on the crystal's structure and ground state.", "The crystal lies 7 meV per atom above another structure of this formula, one built by analogy with a form of CaAgAs, in space group P-62m.", "In r²SCAN, a gap as narrow as this crystal's is often half the real one, or less."]}, "run_times": {"this_property": ["r²SCAN+SOC single point with band energies, 8 runs (12 atoms, 60 k-points): from 32 s (bands at 36 k-points) to 5.1 min (bands at 199 k-points) on 16 vCPUs, summing to 17 min.", "BoltzTraP2, band interpolation and Boltzmann transport, 4 runs (12 atoms, 8 bands): from 22 s to 51 s (both of those: 1,068 irreducible k-points) on 4 vCPUs (AMD EPYC), summing to 2.4 min.", "BoltzTraP2, band interpolation and search for valleys (12 atoms, 8 bands, 278 irreducible k-points): 6 s on 4 vCPUs (Intel Xeon).", "Together these used 4.7 vCPU-hours."]}}